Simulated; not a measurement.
{"formula": "ScGa3N4", "space_group": "Cm", "property": "point defect", "of": {"defect": "interstitial N"}, "method": {"name": "HSE06 supercell at one k-point, with the atoms relaxed from where r²SCAN left them after a search in PBEsol, and corrected for its size, with r²SCAN's changes of energy in a larger supercell of 144 atoms", "program": "VASP 6.6.1, with our DFT code for the band gap and the permittivities, and pydefect 0.10.1 for the correction", "known_error": "This sort of defect wasn't checked systematically, but donors' levels deeper than 0.1 eV were 0.3 eV from measured ones on average, and anion vacancies' 0.5 eV; it binds localised holes less deeply than our study in r²SCAN, by up to 2 eV in the widest gaps; those tests had no larger supercell and no relaxation in the hybrid."}, "notes": ["Charges from +3 to −3 were calculated, in a supercell of 72 atoms whose images lie 9.8 Å apart. There, at one mean-value k-point, away from Γ, VASP relaxed 72 defect structures with PBEsol, and then, with r²SCAN, the best at each charge that the defect held. A relaxation stops, often at its first step in the second functional, once it is predicted to gain under 4 meV more in the first or 8 meV in the second, and that gain is counted. One that runs out of steps may have up to 50 meV left. The size correction (after Kumagai and Oba) uses a static permittivity of 10.5 to 11.8 by axis.", "Each charge's spin was chosen in PBEsol, at a k-point that splits degenerate levels, so a higher one may be the true one. Only its likeliest places were calculated, so a lower one may have been missed. Only the nearest neighbours are listed, so longer bonds may be left out.", "The remaining notes are on the crystal's structure and ground state.", "The gap in r²SCAN is typically 20 to 30% too narrow, by our tests."], "caution": "Some of these results are doubtful; see the notes after them.", "structure": {"cell": {"a": 11.922, "b": 3.263, "c": 5.664, "beta": 118.33}, "sites": [["Sc", "2a", 0, 0, 0], ["Ga", "2a", 0.2433, 0, 0.9038], ["Ga", "2a", 0.4974, 0, 0.4916], ["Ga", "2a", 0.7493, 0, 0.4161], ["N", "2a", 0.057, 0, 0.7067], ["N", "2a", 0.3067, 0, 0.3015], ["N", "2a", 0.5645, 0, 0.242], ["N", "2a", 0.8014, 0, 0.8011]], "relaxed_in": "r²SCAN", "starting_structure": "an ordered model of a disordered alloy, made by putting other elements into a structure from the Materials Project or the Crystallography Open Database and relaxing it with the learned potential PET-OMat"}, "values": {"host_band_gap_eV": 3.39, "stable_charges": [3, 2, 1, 0, -1], "transition_levels": [{"charges": "+3/+2", "above_valence_band_eV": 0.07, "below_conduction_band_eV": 3.32}, {"charges": "+2/+1", "above_valence_band_eV": 1.31, "below_conduction_band_eV": 2.08}, {"charges": "+1/0", "above_valence_band_eV": 1.56, "below_conduction_band_eV": 1.83}, {"charges": "0/-1", "above_valence_band_eV": 2.04, "below_conduction_band_eV": 1.35}], "capture_of_a_carrier": {"charge_before": 1, "captures": "electron", "zero_phonon_line_eV": 1.83, "relaxation_energy_eV": 1.19, "mean_phonon_energy_meV": null, "huang_rhys_factor": null, "classical_barrier_to_nonradiative_capture_eV": null, "emission_peak_if_radiative_eV": null, "emission_width_at_300_K_eV": null}}, "ground_state": {"method": "r²SCAN", "program": "our DFT code", "energy_above_hull_meV_per_atom": 135, "magnetic_order": "none"}, "notes_on_the_results": {"notes": ["VASP then relaxed the perfect cell and eight of the defect's structures in HSE06, on the same lattice. The perfect cell's atoms moved by up to 0.01 Å, which gained 0.01 eV, and the defect's structures were given the same moves beforehand. The valence-band top is the perfect cell's highest level, moved by r²SCAN's step from its k-point to the true top, and the gap of 3.4 eV is HSE06's by our DFT code.", "With r²SCAN, VASP also relaxed the states that are stable or nearly so in a larger supercell, of 144 atoms whose images lie 12.4 Å apart, and corrected them likewise. That changed their energies by −0.17 eV at +3, −0.15 eV at +2, −0.14 eV at +1, −0.01 eV at 0 and −0.01 eV at −1. HSE06 wasn't run in that cell, and its energies at those charges are given the same changes.", "As the Fermi level rises through the gap, the defect's charge goes from +3 to +2, then +1, then 0, then −1. (+3/+2) lies 0.07 eV above the valence-band top and 3.32 eV below the conduction-band bottom. (+2/+1) lies 1.31 eV above the valence-band top and 2.08 eV below the conduction-band bottom. (+1/0) lies 1.56 eV above the valence-band top and 1.83 eV below the conduction-band bottom. (0/−1) lies 2.04 eV above the valence-band top and 1.35 eV below the conduction-band bottom.", "Counting from the valence-band top, the study from r²SCAN's energies, in the same gap, has (+2/+1) at 1.30 eV; (+1/0) unsettled at 1.39 eV; (0/−1) at 2.14 eV. That study's energy at a charge of 0 isn't plain r²SCAN's, whose self-interaction tends to spread a carrier. The trapped hole's energy is taken from its orbital, as calculated in the same structure without that carrier.", "At a charge of −1, it has 1 N at 1.45 Å, and one N atom has moved 0.8 Å away from it. At a charge of 0, with one unpaired electron and 71% of the atoms' spin on two N, it has 1 N at 1.35 Å. At a charge of +1, it has 1 N at 1.25 Å, and one N atom has moved 0.7 Å away from it. At a charge of +2, with one unpaired electron and 57% of the atoms' spin on one N, it has 1 N at 1.19 Å, and one Ga atom has moved 0.7 Å away from it. At a charge of +3, it has 2 N at 1.28 to 1.32 Å, and one N atom has moved 1.0 Å towards it.", "The defect's own relaxation in HSE06 gained 0.08 eV at +3, 0.04 eV at +2, 0.04 eV at +1, 0.02 eV at 0, 0.01 eV at −1, 0.02 eV at −2 and 0.02 eV at −3. With self-interaction taken out, the study in r²SCAN traps a hole 2.14 eV from the valence-band top, at a charge of 0. Methods can differ by half an eV or more on such a carrier, even on one structure.", "At a charge of +1 the defect can capture an electron from the conduction-band bottom, which frees 1.83 eV. The atoms then rearrange, by 17.8 amu^½ Å in mass-weighted distance, and give 1.19 eV to phonons, so the emission peaks at 0.65 eV. Of that relaxation, 0.18 eV is the correction for the cell's size, mostly for the ions' polarisation beyond it. The motion and its forces are only those within the cell. An atom moves by 1.5 Å or more, so that distance is too long if a like site lies nearer. By the forces that set off that motion, the phonons' mean energy is 97 meV, and so the Huang–Rhys factor is 12. That makes the band 0.80 eV wide at half its height in the cold, and 0.82 eV at 300 K. The two states' parabolas cross 0.09 eV up, which is the classical barrier to capture without light. Any error in HSE06's gap passes into these energies. One pair of parabolas doesn't describe so long a move, so the phonons' energy, the Huang–Rhys factor and the barrier can't be trusted. By these energies so much of what the capture frees goes to phonons that it would hardly give light, so its peak and width are only for information. In our one test, HSE06 put the emission of C in GaN 0.6 eV too low.", "That near the valence-band top, and at so high a charge, (+3/+2) may not lie in the gap at all, given the error of the correction for the cell's size.", "HSE06 often makes so wide a gap too narrow, by a few tenths of an eV or, in the widest, by over 2 eV, so levels may lie further from one edge or both than is given, and one just inside the true gap may be missed."]}, "run_times": {"this_property": ["Our DFT code, r²SCAN single point (8 atoms, 96 k-points): 5 s on 4 vCPUs (Intel Xeon 6975P-C).", "Our DFT code, HSE06 single point with band energies (8 atoms, 108 k-points, bands at 4 k-points): 42 s on 16 vCPUs (AMD EPYC).", "Our DFT code, r²SCAN single point with band energies (8 atoms, 225 k-points, bands at 4 k-points): 8 s on 4 vCPUs (AMD EPYC 9R45).", "Our DFT code, r²SCAN DFPT Γ-point phonons, permittivity and Born charges with their ground state (8 atoms, 160 k-points, further k-points of its own for the field's response): 17 s on 16 vCPUs (AMD EPYC).", "pydefect, finite-size charge corrections, 92 runs: 1 to 4 s each on 4 vCPUs, summing to 3.5 min.", "Its runs, timed or not, include those on the perfect crystal, and the semilocal search for the defect's structures."]}}